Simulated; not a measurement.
{"formula": "AgScSnS3", "space_group": "Pnma", "property": "spin–orbit splittings at the band edges", "method": {"name": "r²SCAN with spin–orbit coupling", "program": "dft", "known_error": "In our tests on 11 semiconductors with no atom heavier than tellurium, r²SCAN's split-off energies were typically 5% under the measured ones (in Carrier and Wei, arXiv:cond-mat/0403409), while its gaps are usually too narrow, and its spin splittings have had only one test against measurement (Sakano et al., arXiv:1205.3005)."}, "notes": ["The bands, and so the gap, were made self-consistent with spin–orbit coupling, with no atom moved.", "The crystal has an inversion, which with time reversal keeps every level twofold, so no band's spins are split.", "The remaining notes are on the crystal's structure and ground state.", "r²SCAN puts Cu's and Ag's filled d levels too high, so such a compound's gap is typically 0.6 to 1.1 eV too narrow, and can close."], "values": {"r²SCAN_gap_without_the_coupling_eV": 1.56, "r²SCAN_gap_with_the_coupling_eV": 1.55, "valence_top_at": "Γ", "conduction_bottom_at": "Γ", "valence_spin_splitting_meV": 0, "valence_spin_splitting_coefficient_α_eV_Å": 0, "conduction_spin_splitting_meV": 0, "conduction_spin_splitting_coefficient_α_eV_Å": 0}, "structure": {"cell": {"a": 12.917, "b": 3.841, "c": 10.905}, "sites": [["Ag", "4c", 0.0428, 0.25, 0.08], ["Sc", "4c", 0.4908, 0.25, 0.855], ["Sn", "4c", 0.267, 0.25, 0.4561], ["S", "4c", 0.1042, 0.25, 0.8541], ["S", "4c", 0.1307, 0.25, 0.2806], ["S", "4c", 0.3938, 0.25, 0.0589]], "relaxed_in": "r²SCAN", "starting_structure": "a calculated one from the Open Quantum Materials Database"}, "ground_state": {"method": "r²SCAN", "program": "dft", "energy_above_hull_meV_per_atom": 71, "magnetic_order": "none"}, "notes_on_the_results": {"notes": ["Without the coupling, neither edge is a threefold level that lies clear of the other bands, so no split-off energy is given."]}, "run_times": {"this_property": ["r²SCAN+SOC single point with band energies (24 atoms, 20 k-points, with a search for the band edges over many further k-points): 40 s on 16 vCPUs (Intel Xeon)."]}}